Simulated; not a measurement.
{"formula": "Zr6AgAu", "space_group": "Pm-3", "property": "electric field gradients and quadrupole couplings", "method": {"name": "r²SCAN", "program": "dft", "known_error": "In our tests on 74 crystals, 83 quadrupole couplings of various elements lay typically 10% from the measured ones, and within 25% four times in five, though small ones can be far off."}, "notes": ["The gradients are for atoms at rest. Vzz is the tensor's principal value of largest size. A coupling is the size of eQVzz/h, for the isotope's tabulated quadrupole moment Q (Stone, IAEA, INDC(NDS)-0833, 2021).", "Spin–orbit coupling is left out, which can move the gradients at and beside Au. In our tests it moved some heavy elements' by next to nothing, and Bi's in Bi₂Se₃ by over half."], "structure": {"cell": {"a": 5.529}, "sites": [["Zr", "6f", 0.2518, 0, 0.5], ["Ag", "1a", 0, 0, 0], ["Au", "1b", 0.5, 0.5, 0.5]], "relaxed_in": "r²SCAN", "starting_structure": "a calculated one from the Alexandria database"}, "values": {"sites": {"Zr": {"Vzz_1e21_V_per_m2": 11.9, "asymmetry": 0.11, "Vzz_axis": "along ⟨100⟩ (towards a neighbouring Zr)", "isotope": "91Zr", "quadrupole_coupling_size_MHz": 50.7, "highest_NQR_line_MHz": 15.2}, "Ag": {"Vzz_1e21_V_per_m2": 0.0}, "Au": {"Vzz_1e21_V_per_m2": 0.0}}}, "ground_state": {"method": "r²SCAN", "program": "dft", "energy_above_hull_meV_per_atom": 34, "magnetic_order": "none"}, "notes_on_the_results": {"notes": ["Among the atoms of Zr, Vzz lies along 3 different directions."]}, "run_times": {"this_property": ["r²SCAN single point with electric field gradients (8 atoms, 2,662 k-points): 7 s on 16 vCPUs (AMD EPYC).", "r²SCAN single point with electric field gradients (8 atoms, 1,024 k-points): 16 s on 4 vCPUs (AMD EPYC).", "Together these used 2.9 vCPU-minutes."]}}